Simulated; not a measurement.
{"formula": "Y2Ir4SnGe3", "space_group": "P-4m2", "property": "orbital make-up of the electronic states", "method": {"name": "r²SCAN, with Löwdin's projections of the states", "program": "our DFT code", "known_error": "In our tests on 61 crystals, our DFT code and VASP agreed within 0.05 eV on a centre and 1 point on a share nine times in ten, but another choice of orbitals often changes a share by 10 to 60% of itself, and typically moves a centre by 0.1 eV, or by 0.3 for an early metal's d and 0.7 for a metal's p."}, "notes": ["Our DFT code projects the states on free atoms' orbitals, made orthogonal by Löwdin's method, and our own script averages over energy, so counts and shares are approximate.", "A shell's centre is the mean energy of the middle 80% of its filled states, over all its element's atoms, and its marks are the means around their 10% and 90% points. Its count includes its share of the bonds, so a formally empty shell has one too.", "Energies are from the Fermi level, and states are counted down to −12 eV, or −17 for Y 4d, Sn 5s, Sn 5p, Ge 4s and Ge 4p. A shell may have gaps between its marks, so its centre is a mean and needn't be a level. Weight in a distant band can pull a mark far out, and the centre too.", "Densities of states are of both spins, and are converged to about 5%, except beside narrow peaks and in dips. Those at the Fermi level are averaged over about 0.1 eV, so beside a steep edge they take in its tail.", "The rest of the states lies in shells that aren't named, such as most elements' outer s, or in no orbital, as between the atoms. Most metals' empty p shells aren't projected on, so their neighbours' counts and shares take in part of that weight.", "The d shell of Y is wide enough to take in part of the neighbours' states, so its weight in the filled states and at the Fermi level can be too high.", "These states are calculated without spin–orbit coupling, which would split Ir 5d and Sn 5p."], "structure": {"cell": {"a": 4.188, "c": 10.516}, "sites": [["Y", "2g", 0, 0.5, 0.2402], ["Ir", "1a", 0, 0, 0], ["Ir", "1b", 0.5, 0.5, 0], ["Ir", "2g", 0, 0.5, 0.645], ["Sn", "1c", 0.5, 0.5, 0.5], ["Ge", "1d", 0, 0, 0.5], ["Ge", "2g", 0, 0.5, 0.8727]], "relaxed_in": "r²SCAN", "starting_structure": "a calculated one from the Alexandria database"}, "values": {"filled_shells": {"Y 4d": {"electrons_per_atom": 1.9, "centre_eV": -2.78, "lower_mark_eV": -7.8, "upper_mark_eV": -0.3}, "Ir 5d": {"electrons_per_atom": 8.1, "centre_eV": -3.03, "lower_mark_eV": -5.4, "upper_mark_eV": -1.3}, "Sn 5s": {"electrons_per_atom": 1.3, "centre_eV": -8.51, "lower_mark_eV": -11.4, "upper_mark_eV": -3.5}, "Sn 5p": {"electrons_per_atom": 2.6, "centre_eV": -4.2, "lower_mark_eV": -8.7, "upper_mark_eV": -0.6}, "Ge 4s": {"electrons_per_atom": 1.4, "centre_eV": -9.68, "lower_mark_eV": -11.2, "upper_mark_eV": -4.2}, "Ge 4p": {"electrons_per_atom": 2.9, "centre_eV": -4.2, "lower_mark_eV": -6.7, "upper_mark_eV": -1.0}}, "states_at_the_fermi_level_per_eV_per_atom": 0.45, "mean_states_per_eV_per_atom_in_ranges_from_the_fermi_level": {"−1.5 to 0 eV": 0.51, "−0.3 to 0 eV": 0.56, "0 to 0.3 eV": 0.34, "0 to 1.5 eV": 0.43}, "shares_at_the_fermi_level_percent": {"Ir 5d": 36, "Y 4d": 26, "Ge 4p": 19, "Sn 5p": 8, "Ge 4s": 2, "Sn 5s": 1, "the rest": 7}, "states_at_the_fermi_level_per_eV_per_atom_of_its_element": {"Y 4d": 0.59, "Ir 5d": 0.41, "Sn 5s": 0.023, "Sn 5p": 0.37, "Ge 4s": 0.031, "Ge 4p": 0.29}}, "ground_state": {"method": "r²SCAN", "program": "our DFT code", "energy_above_hull_meV_per_atom": 80, "magnetic_order": "none"}, "notes_on_the_results": {"notes": ["Within 1.5 eV of the Fermi level the density of states, per eV and atom and averaged over about 0.1 eV, is highest (0.64) at −0.30 eV. Within 1.5 eV of the Fermi level it is lowest (0.30) at +0.25 eV."]}, "run_times": {"this_property": ["Our DFT code, r²SCAN single point with density of states (10 atoms, 324 k-points, 1,792-point k-mesh for the density of states): 40 s on 16 vCPUs (Intel Xeon)."]}}